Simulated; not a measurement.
{"formula": "CaYAgAl", "space_group": "F-43m", "property": "optical response and colour of a metal", "method": {"name": "r²SCAN", "program": "dft", "known_error": "In our tests on 21 metals, its reflectance near 633 nm missed the measured one by 4 percentage points in the median, but by 19 to 28 in copper, TiN and AuAl₂, and in an earlier test by 38 in VN."}, "notes": ["The spectrum is that of independent particles, without local fields or spin–orbit coupling. The free electrons' damping isn't calculated, but taken as 0.1 eV. The transitions between bands are smeared by 0.1 eV, and their lifetimes, which would smooth peaks and dips, are left out.", "A reflectance is a flat surface's at normal incidence, and the colour is that of its mirror reflection in daylight. They and ε are means over polarisations. The film is free-standing and has that mean ε, and the sunlight is AM1.5G. The sphere is far smaller than the wavelength, and a value for a range is a mean over photon energy. The dip is the lowest clear local minimum from 390 to 750 nm, and its place is only rough.", "r²SCAN puts the filled d bands of Ag too high, so any transitions from them begin too low, in a true metal by some tenths of an eV.", "The lowest plasmon is taken as the first energy at which ε₁ rises through zero with an ε₂ under 2, or under 5 if that zero is sharp. The strongest peak of energy loss can lie far higher. Over 8 eV ε₁ often grazes zero, so the plasmon can be many eV wide, and another zero could have counted. Its energy hasn't been tested against measurement."], "values": {"unscreened_plasma_energy_of_free_electrons_eV": 4.52, "lowest_plasmon_eV": 11.63, "interband_onset_eV": null, "reflectance_percent": {"450 nm": 45, "550 nm": 42, "633 nm": 47, "650 nm": 48}, "permittivity_at_633_nm": {"ε1": -1.4, "ε2": 11}, "dip_in_reflectance": {"wavelength_nm": 570, "reflectance_percent": 41}, "interband_ε2": {"0.5 eV": 50, "0.75 eV": 27, "1 eV": 18, "1.25 eV": 9.1, "1.5 eV": 8.4, "2 eV": 11, "3 eV": 11, "5 eV": 5.0}, "plasmonic_quality_−ε1/ε2_at_633_nm": 0.12, "colour_CIELAB": {"L*": 72, "a*": 2, "b*": -3, "C*": 3}, "sunlight_absorbed_by_an_opaque_piece_percent": 45, "daylight_through_a_10_nm_film_percent": 37, "absorption_of_a_small_sphere_in_water_um2_per_um3": {"400 to 700 nm": 21, "700 to 1350 nm": 10}, "mean_interband_ε2_from_800_to_2500_nm": 19}, "structure": {"cell": {"a": 7.323}, "sites": [["Ca", "4a", 0, 0, 0], ["Y", "4b", 0.5, 0.5, 0.5], ["Ag", "4c", 0.25, 0.25, 0.25], ["Al", "4d", 0.75, 0.75, 0.75]], "relaxed_in": "r²SCAN", "starting_structure": "a calculated one from the Alexandria database"}, "ground_state": {"method": "r²SCAN", "program": "dft", "energy_above_hull_meV_per_atom": 82, "magnetic_order": "none"}, "notes_on_the_results": {"notes": ["The mean ε₁ first rises through zero at 1.53 eV, but with an ε₂ of 9.6 that is too damped to count as a plasmon. The lowest zero that is sharp, or has little loss, is the plasmon at 11.63 eV.", "Up to 8 eV, the mean ε₂ of the transitions between bands has a local peak of 14 at 1.8 eV. It is already over 1 at 0.3 eV, the lowest energy that is looked at, so no onset is given. A clear window, in which it stays under 1 just above the plasmon, is looked for only where the plasmon lies under 5 eV.", "Between 0.5 and 5 eV, a small sphere of it in water absorbs with its most prominent peak at 1.44 eV, where its cross-section for each volume is 18 μm² per μm³ and ε is −3.1 + 8.5i. By 5 eV that cross-section has risen further, to 92. The sphere's plasmon needs ε₁ near −3.5 and a small ε₂."]}, "run_times": {"this_property": ["r²SCAN single point with independent-particle optics (4 atoms, 9×9×9 k-mesh, 60 bands, k·p interpolation between the k-points): 25 s on 4 vCPUs (AMD EPYC)."]}}